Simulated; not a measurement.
{"material": "HfO2 with Al on 6.25% of the cation sites and Nb on 6.25% of the cation sites, as a (001) film at 0% biaxial strain", "series": ["Fluorite oxides with 2 Al on cation sites and 2 Nb on cation sites, in a cell of 32 formula units, as a (001) film at 0% strain: the host changes", "HfO2 with 2 X on cation sites and 2 Nb on cation sites, in a cell of 32 formula units, as a (001) film at 0% strain: the element X changes", "HfO2 with 2 Al on cation sites and 2 Nb on cation sites, in a cell of 32 formula units, as a (001) film: the strain changes"], "method": "Plane-wave PAW DFT in our DFT code, with static nuclei, in a neutral periodic cell of 32 formula units, Hf28Al2Nb2O64. Structures were searched with the learned potential PET-MAD, which also proposed the steps, and relaxed on r²SCAN+rVV10's forces at the k-point (¼, ¼, ¼). Values in r²SCAN, PBEsol and LDA are each relaxed again in that functional, on its own lattice, and HSE06's are single points on the r²SCAN+rVV10 structures. Energies, gaps and charges are taken on four k-points that include Γ, after a search for lower electronic states, which also tries spin in the main method, and in the others if the gap is narrow. A gap is between the last filled and the first empty level there, a defect's included. The smooth cutoff is centred at 570 eV, or 510 eV in HSE06. The film is a bulk cell with no surfaces, whose plane is held at this strain from the same composition's stress-free polar phase (positive is tensile). It can stretch and shear out of that plane. The polar phase's long axis is a, its polar and spacer layers alternate along b, and its polar axis is c. Space groups are those of the pure oxides. Each phase was tested for a plateau by relaxing its atoms further, towards 0.001 eV/Å, and then its cell if they moved, and any fall of over 0.5 meV per formula unit was kept. The cations are in one fixed quasi-random arrangement. Coordinations are Hoppe's effective ones, with their weighted bond lengths. The search for the tetragonal phase leans against forms in which Hf and Zr lose their eighth bond, and of two searches for a sevenfold phase, one that keeps it whole is preferred to one that half collapses. Each rival phase is clamped to the same plane, in the lowest of the orientations that fit it best. The polar phase has the film's named orientation, and is listed again in its own lowest one, which is the fair match for its rivals. Lattices are in the first one's axes. The orientations that are tried follow the pure phase's shape and symmetry, so with dopants or vacancies an untried one can lie lower. The other methods keep the main one's orientations, which needn't be their lowest, as the functionals differ in how far they favour a denser one. A phase that wasn't found may last in an orientation that fits less well. Two cells' levels are lined up by the mean electrostatic potential at their O atoms. There is no vibrational, surface or interface energy.", "known_errors": ["The checks against measurements give mean differences, for r²SCAN+rVV10 unless another method is named. Our marks were set beforehand. A value's is in brackets, and changes between compositions or stresses have to be within 50% of their size, with 80% going the right way.", "The polar phase's lattice constants, against measured ones of HfO2 with Ce, Y or Zr and of ZrO2: 0.6% off on 16 values (mark 1%). This met our marks.", "The HSE06 gap, against a film of Hf0.5Zr0.5O2: 6% too high on 1 value (mark 10%). This met our marks.", "The tetragonal phase's energy over the monoclinic's at 0 K, against the heats of that change in hot HfO2 and ZrO2: 28% too high on 2 values (mark 30%); the change is 98% off. This missed our marks.", "Whether the dopants with which one lab found a high remanent polarisation (Y, La, Sr, Ba, Nd, Sm and Er) favour polar over monoclinic HfO2, at 6.25%, more than those with a low one (Al, Ga, In, Mg, Co and Ni): 42 of 42 pairs go the right way. This met our marks. The order within either group wasn't tested.", "Which way HfO2's phases move with more Y, Sr, Ba, Mg or Ce, against experiment: 5 of 6 go the right way. This met our marks. The wrong one is Mg's.", "Other dopants weren't checked, nor the effects of vacancies or strain.", "VASP's r²SCAN+rVV10 differs by 6% on 23 energies (of 36 meV per formula unit on average).", "In undoped crystals, on 33 energies (of 47 meV per formula unit on average), the differences from the RPA are 6% for r²SCAN+rVV10, 33% for r²SCAN, 13% for PBEsol, 35% for LDA and 50% for HSE06.", "A doped cell's stress-free phases are searched twice, the second time harder. So a lower form may remain.", "Another quasi-random arrangement of the dopants changed 84 energies between phases by 24% on average, and 28 meV per formula unit at most."], "doubts": ["Some of these results are doubtful; see the notes after them."], "energy_over_the_polar_phase_meV_per_formula_unit": {"monoclinic (P2₁/c)": {"r²SCAN+rVV10": -28.5, "r²SCAN": -38.5, "PBEsol": -44.6, "LDA": -38.1, "HSE06": -46.5, "methods_agree_on_the_sign": "yes"}, "antipolar orthorhombic (Pbca)": {"r²SCAN+rVV10": 7.8, "r²SCAN": 16.3, "PBEsol": 7.8, "LDA": 3.0, "HSE06": 15.2, "methods_agree_on_the_sign": "yes"}, "tetragonal (P4₂/nmc)": {"r²SCAN+rVV10": 32.8, "r²SCAN": 24.9, "PBEsol": 29.9, "LDA": 35.2, "HSE06": 22.7, "methods_agree_on_the_sign": "yes"}, "non-polar orthorhombic (Pbcn)": {"r²SCAN+rVV10": 57.3, "r²SCAN": 21.8, "PBEsol": 55.0, "LDA": 105.8, "HSE06": -12.0, "methods_agree_on_the_sign": "no"}, "best-oriented polar": {"r²SCAN+rVV10": 0.0, "r²SCAN": 0.0, "PBEsol": 0.0, "LDA": 0.0, "HSE06": -0.1, "methods_agree_on_the_sign": "too close to tell"}}, "lowest_of_these": {"r²SCAN+rVV10": "monoclinic", "r²SCAN": "monoclinic", "PBEsol": "monoclinic", "LDA": "monoclinic", "HSE06": "monoclinic"}, "changes": {"from": "HfO2 with Al on 6.25% of the cation sites and Nb on 6.25% of the cation sites, stress-free", "the monoclinic (P2₁/c) phase's energy over that of the polar phase in the film's named orientation, in meV per formula unit": {"r²SCAN+rVV10": 16.6, "r²SCAN": 22.5, "PBEsol": 15.6, "LDA": 12.6, "HSE06": 22.9, "methods_agree_on_the_sign": "yes"}, "the antipolar orthorhombic (Pbca) phase's energy over that of the polar phase in the film's named orientation, in meV per formula unit": {"r²SCAN+rVV10": 7.2, "r²SCAN": 9.1, "PBEsol": 6.3, "LDA": 5.4, "HSE06": 4.6, "methods_agree_on_the_sign": "yes"}, "the tetragonal (P4₂/nmc) phase's energy over that of the polar phase in the film's named orientation, in meV per formula unit": {"r²SCAN+rVV10": 6.1, "r²SCAN": 6.0, "PBEsol": 5.6, "LDA": 6.2, "HSE06": 7.3, "methods_agree_on_the_sign": "yes", "note": "In the other case the tetragonal cell has lost many of its eighth bonds."}, "the non-polar orthorhombic (Pbcn) phase's energy over that of the polar phase in the film's named orientation, in meV per formula unit": {"r²SCAN+rVV10": 30.0, "r²SCAN": 33.6, "PBEsol": 26.9, "LDA": 24.2, "HSE06": 21.7, "methods_agree_on_the_sign": "yes"}, "the polar phase's gap, in eV": {"r²SCAN+rVV10": -0.01, "r²SCAN": -0.01, "PBEsol": -0.01, "LDA": -0.01, "HSE06": -0.01, "methods_agree_on_the_sign": "too close to tell"}, "the polar phase's last filled and first empty levels, in eV": {"HSE06": [-0.01, -0.02]}}, "phases": {"polar orthorhombic (Pca2₁)": {"search": "PET-MAD relaxed 17 starts, of which 17 kept this phase, and r²SCAN+rVV10 refined 2.", "r²SCAN+rVV10": {"a_b_c_A": [5.235, 4.979, 5.022], "angles_deg": [90.7, 89.2, 90.0], "volume_per_cation_site_A3": 32.72, "by_element": {"Al": {"coordination": 5.7, "bond_A": 1.96, "bader_charge_e": 2.6}, "Hf": {"coordination": 6.6, "bond_A": 2.124, "bader_charge_e": 2.73}, "Nb": {"coordination": 6.4, "bond_A": 2.036, "bader_charge_e": 2.88}, "O": {"coordination": 3.3, "bond_A": 2.105, "bader_charge_e": -1.36}}, "mean_anion_shifts_from_fluorite_A": {"tetragonal_along_a": 0.373, "polar_along_c": 0.258, "antipolar_along_c": 0.284}, "mean_stress_in_the_plane_GPa": 0.0, "rms_shift_from_the_pure_phase_A": 0.11}, "r²SCAN": {"a_b_c_A": [5.257, 4.991, 5.037], "angles_deg": [90.6, 89.2, 90.0]}, "PBEsol": {"a_b_c_A": [5.23, 4.98, 5.02], "angles_deg": [90.7, 89.2, 90.0]}, "LDA": {"a_b_c_A": [5.179, 4.941, 4.976], "angles_deg": [90.7, 89.3, 90.0]}, "gap_eV": {"r²SCAN+rVV10": 3.57, "r²SCAN": 3.58, "PBEsol": 3.16, "LDA": 3.17, "HSE06": 4.7}}, "monoclinic (P2₁/c)": {"search": "PET-MAD relaxed 22 starts, of which 22 kept this phase, and r²SCAN+rVV10 refined 4.", "r²SCAN+rVV10": {"a_b_c_A": [5.235, 4.979, 5.218], "angles_deg": [98.4, 89.7, 90.0], "volume_per_cation_site_A3": 33.64, "by_element": {"Al": {"coordination": 5.2, "bond_A": 1.947, "bader_charge_e": 2.6}, "Hf": {"coordination": 6.7, "bond_A": 2.123, "bader_charge_e": 2.72}, "Nb": {"coordination": 6.5, "bond_A": 2.04, "bader_charge_e": 2.88}, "O": {"coordination": 3.3, "bond_A": 2.107, "bader_charge_e": -1.36}}, "mean_stress_in_the_plane_GPa": 1.2}, "r²SCAN": {"a_b_c_A": [5.257, 4.991, 5.247], "angles_deg": [98.5, 89.7, 90.0]}, "PBEsol": {"a_b_c_A": [5.23, 4.98, 5.231], "angles_deg": [98.7, 89.7, 90.0]}, "LDA": {"a_b_c_A": [5.179, 4.941, 5.182], "angles_deg": [98.6, 89.7, 90.0]}, "gap_eV": {"r²SCAN+rVV10": 3.57, "r²SCAN": 3.58, "PBEsol": 3.14, "LDA": 3.15, "HSE06": 4.68}, "last_filled_and_first_empty_levels'_shifts_from_the_polar_phase_eV": {"HSE06": [-0.04, -0.06]}}, "antipolar orthorhombic (Pbca)": {"search": "PET-MAD relaxed 18 starts, of which 18 kept this phase, and r²SCAN+rVV10 refined 3.", "r²SCAN+rVV10": {"a_b_c_A": [5.235, 4.979, 5.004], "angles_deg": [90.1, 89.7, 90.0], "volume_per_cation_site_A3": 32.6, "by_element": {"Al": {"coordination": 5.4, "bond_A": 1.979, "bader_charge_e": 2.6}, "Hf": {"coordination": 6.8, "bond_A": 2.136, "bader_charge_e": 2.73}, "Nb": {"coordination": 6.6, "bond_A": 2.049, "bader_charge_e": 2.88}, "O": {"coordination": 3.4, "bond_A": 2.117, "bader_charge_e": -1.37}}, "mean_stress_in_the_plane_GPa": 3.3}, "r²SCAN": {"a_b_c_A": [5.257, 4.991, 5.017], "angles_deg": [90.1, 89.7, 90.0]}, "PBEsol": {"a_b_c_A": [5.23, 4.98, 5.002], "angles_deg": [90.1, 89.7, 90.0]}, "LDA": {"a_b_c_A": [5.179, 4.941, 4.958], "angles_deg": [90.1, 89.8, 90.0]}, "gap_eV": {"r²SCAN+rVV10": 3.47, "r²SCAN": 3.46, "PBEsol": 3.08, "LDA": 3.1, "HSE06": 4.58}, "last_filled_and_first_empty_levels'_shifts_from_the_polar_phase_eV": {"HSE06": [-0.04, -0.16]}}, "tetragonal (P4₂/nmc)": {"search": "PET-MAD relaxed 17 starts, of which 17 kept this phase, and r²SCAN+rVV10 refined 4.", "r²SCAN+rVV10": {"a_b_c_A": [5.235, 4.979, 5.07], "angles_deg": [89.8, 90.3, 90.0], "volume_per_cation_site_A3": 33.04, "by_element": {"Al": {"coordination": 4.0, "bond_A": 1.796, "bader_charge_e": 2.59}, "Hf": {"coordination": 6.3, "bond_A": 2.111, "bader_charge_e": 2.73}, "Nb": {"coordination": 6.0, "bond_A": 2.017, "bader_charge_e": 2.88}, "O": {"coordination": 3.0, "bond_A": 2.081, "bader_charge_e": -1.36}}, "mean_stress_in_the_plane_GPa": -1.6, "rms_shift_from_the_pure_phase_A": 0.32, "share_of_Hf_and_Zr_with_eight_bonds_of_those_that_vacancies_allow": 0.39}, "r²SCAN": {"a_b_c_A": [5.257, 4.991, 5.096], "angles_deg": [89.5, 90.4, 90.0]}, "PBEsol": {"a_b_c_A": [5.23, 4.98, 5.085], "angles_deg": [89.6, 90.3, 90.0]}, "LDA": {"a_b_c_A": [5.179, 4.941, 5.019], "angles_deg": [90.3, 90.0, 90.0]}, "gap_eV": {"r²SCAN+rVV10": 3.64, "r²SCAN": 3.69, "PBEsol": 3.23, "LDA": 3.19, "HSE06": 4.75}, "last_filled_and_first_empty_levels'_shifts_from_the_polar_phase_eV": {"HSE06": [-0.17, -0.11]}}, "non-polar orthorhombic (Pbcn)": {"search": "PET-MAD relaxed 17 starts, of which 17 kept this phase, and r²SCAN+rVV10 refined 1.", "r²SCAN+rVV10": {"a_b_c_A": [5.235, 4.979, 5.569], "angles_deg": [90.2, 90.1, 90.0], "volume_per_cation_site_A3": 36.29, "by_element": {"Al": {"coordination": 5.8, "bond_A": 1.966, "bader_charge_e": 2.6}, "Hf": {"coordination": 5.8, "bond_A": 2.091, "bader_charge_e": 2.74}, "Nb": {"coordination": 5.6, "bond_A": 1.99, "bader_charge_e": 2.9}, "O": {"coordination": 2.9, "bond_A": 2.075, "bader_charge_e": -1.37}}, "mean_stress_in_the_plane_GPa": 6.6}, "r²SCAN": {"a_b_c_A": [5.257, 4.991, 5.59], "angles_deg": [90.2, 90.1, 90.0]}, "PBEsol": {"a_b_c_A": [5.23, 4.98, 5.573], "angles_deg": [90.2, 90.1, 90.0]}, "LDA": {"a_b_c_A": [5.179, 4.941, 5.507], "angles_deg": [90.2, 90.2, 90.0]}, "gap_eV": {"r²SCAN+rVV10": 3.82, "r²SCAN": 3.79, "PBEsol": 3.41, "LDA": 3.45, "HSE06": 4.93}, "last_filled_and_first_empty_levels'_shifts_from_the_polar_phase_eV": {"HSE06": [-0.21, 0.02]}}, "best-oriented polar": {"search": "PET-MAD relaxed 18 starts, of which 18 kept this phase, and r²SCAN+rVV10 refined 2.", "r²SCAN+rVV10": {"a_b_c_A": [5.235, 4.979, 5.022], "angles_deg": [90.7, 89.2, 90.0], "volume_per_cation_site_A3": 32.72, "by_element": {"Al": {"coordination": 5.7, "bond_A": 1.96, "bader_charge_e": 2.6}, "Hf": {"coordination": 6.6, "bond_A": 2.124, "bader_charge_e": 2.73}, "Nb": {"coordination": 6.4, "bond_A": 2.036, "bader_charge_e": 2.88}, "O": {"coordination": 3.3, "bond_A": 2.105, "bader_charge_e": -1.36}}, "mean_stress_in_the_plane_GPa": 0.0}, "r²SCAN": {"a_b_c_A": [5.257, 4.991, 5.037], "angles_deg": [90.6, 89.1, 90.0]}, "PBEsol": {"a_b_c_A": [5.23, 4.98, 5.02], "angles_deg": [90.7, 89.2, 90.0]}, "LDA": {"a_b_c_A": [5.179, 4.941, 4.976], "angles_deg": [90.7, 89.3, 90.0]}, "gap_eV": {"r²SCAN+rVV10": 3.57, "r²SCAN": 3.58, "PBEsol": 3.16, "LDA": 3.17, "HSE06": 4.7}, "last_filled_and_first_empty_levels'_shifts_from_the_polar_phase_eV": {"HSE06": [0.0, 0.0]}}}, "r²SCAN+rVV10_structure_of_the_polar_phase": {"cell_A": [[10.469, 0.0, 0.0], [0.0, 9.958, 0.0], [0.137, -0.118, 10.042]], "fractional_positions": {"Al": "0.0309 0.9962 0.0170; 0.5352 0.4941 0.5143", "Hf": "0.0183 0.0115 0.4952; 0.9834 0.2357 0.2417; 0.9833 0.2361 0.7518; 0.0143 0.5104 0.9997; 0.0105 0.5066 0.5012; 0.9821 0.7438 0.2523; 0.9834 0.7488 0.7554; 0.2361 0.0106 0.2472; 0.2284 0.0083 0.7531; 0.2605 0.2403 0.9978; 0.2688 0.2487 0.5001; 0.2313 0.5074 0.7467; 0.2682 0.7442 0.9943; 0.2618 0.7418 0.4995; 0.5108 0.0068 0.0031; 0.5141 0.0098 0.4954; 0.4869 0.2499 0.2564; 0.4828 0.2414 0.7497; 0.5168 0.5098 0.9941; 0.4831 0.7369 0.2510; 0.7343 0.0107 0.2441; 0.7321 0.0109 0.7519; 0.7643 0.2417 0.9995; 0.7674 0.2415 0.4983; 0.7282 0.5092 0.2527; 0.7361 0.5087 0.7482; 0.7697 0.7508 0.0022; 0.7624 0.7432 0.5018", "Nb": "0.2303 0.5109 0.2470; 0.4842 0.7332 0.7372", "O": "0.1345 0.1400 0.1228; 0.1182 0.1486 0.3727; 0.1351 0.1453 0.6247; 0.1057 0.1355 0.8791; 0.0676 0.4119 0.1804; 0.1849 0.4150 0.4226; 0.0668 0.4074 0.6766; 0.1822 0.4102 0.9266; 0.1396 0.6424 0.1283; 0.1056 0.6412 0.3752; 0.1349 0.6426 0.6252; 0.1153 0.6463 0.8764; 0.0679 0.9093 0.1793; 0.1846 0.9092 0.4241; 0.0699 0.9075 0.6721; 0.1796 0.9107 0.9343; 0.3842 0.1170 0.1277; 0.3677 0.1112 0.3764; 0.3829 0.1005 0.6266; 0.3597 0.1048 0.8769; 0.3108 0.3498 0.1853; 0.4370 0.3556 0.4355; 0.3157 0.3382 0.6819; 0.4298 0.3415 0.9306; 0.3809 0.6016 0.1184; 0.3412 0.6190 0.3564; 0.3977 0.6028 0.6078; 0.3683 0.6059 0.8631; 0.3229 0.8463 0.1678; 0.4298 0.8417 0.4284; 0.3177 0.8294 0.6868; 0.4353 0.8375 0.9173; 0.6339 0.1450 0.1249; 0.6167 0.1461 0.3740; 0.6325 0.1390 0.6246; 0.6051 0.1424 0.8765; 0.5660 0.4105 0.1725; 0.6811 0.4089 0.4335; 0.5678 0.4083 0.6784; 0.6838 0.4121 0.9260; 0.6336 0.6469 0.1227; 0.5989 0.6307 0.3792; 0.6326 0.6394 0.6233; 0.6108 0.6509 0.8672; 0.5650 0.9103 0.1816; 0.6816 0.9092 0.4277; 0.5613 0.8952 0.6776; 0.6818 0.9142 0.9332; 0.8920 0.0979 0.1085; 0.8678 0.1040 0.3672; 0.8842 0.1027 0.6192; 0.8491 0.1224 0.8609; 0.8160 0.3369 0.1825; 0.9338 0.3383 0.4256; 0.8192 0.3420 0.6744; 0.9325 0.3450 0.9297; 0.8847 0.6058 0.1273; 0.8578 0.6067 0.3773; 0.8845 0.6087 0.6276; 0.8646 0.6122 0.8773; 0.8149 0.8379 0.1846; 0.9318 0.8409 0.4324; 0.8136 0.8395 0.6835; 0.9362 0.8571 0.9345"}}, "notes_on_the_results": {"doubts": ["The cell that is listed as tetragonal is so only on average. It has distorted with the cell's own period, and only 39% of the Hf and Zr that could have eight bonds keep them. An undistorted tetragonal phase would lie higher."]}, "run_times": ["one phase's search with PET-MAD, and its r²SCAN+rVV10 relaxations in our DFT code, 10 runs (96 atoms): 163 to 680 s each on 8 vCPUs (AMD EPYC).", "tighter r²SCAN+rVV10 relaxations of the phases in our DFT code, 7 runs (96 atoms): 72 to 216 s each on 8 vCPUs (AMD EPYC 9755, Intel Xeon).", "one phase's r²SCAN+rVV10 relaxations in our DFT code as a clamped film, with starts and steps from PET-MAD, 6 runs (96 atoms): 215 to 599 s each on 8 vCPUs (AMD EPYC 9755, Intel Xeon, Intel Xeon 6975P-C).", "r²SCAN+rVV10 single points in our DFT code, with a search for lower electronic states and Bader charges (96 atoms): 2,254 s on 8 vCPUs (AMD EPYC 9755).", "the phases, bands and saddle relaxed again in r²SCAN, in our DFT code, with steps from PET-MAD (96 atoms): 4,184 s on 8 vCPUs (AMD EPYC 9755).", "tighter r²SCAN relaxations of the phases in our DFT code (96 atoms): 502 s on 8 vCPUs (AMD EPYC 9755).", "r²SCAN single points in our DFT code, with a search for lower electronic states (96 atoms): 1,089 s on 8 vCPUs (AMD EPYC 9755).", "the phases, bands and saddle relaxed again in PBEsol, in our DFT code, with steps from PET-MAD (96 atoms): 2,605 s on 8 vCPUs (AMD EPYC 9755).", "tighter PBEsol relaxations of the phases in our DFT code (96 atoms): 294 s on 8 vCPUs (AMD EPYC 9755).", "PBEsol single points in our DFT code, with a search for lower electronic states (96 atoms): 297 s on 8 vCPUs (AMD EPYC 9755).", "the phases, bands and saddle relaxed again in LDA, in our DFT code, with steps from PET-MAD (96 atoms): 2,191 s on 8 vCPUs (AMD EPYC 9755).", "tighter LDA relaxations of the phases in our DFT code (96 atoms): 332 s on 8 vCPUs (AMD EPYC 9755).", "LDA single points in our DFT code, with a search for lower electronic states (96 atoms): 235 s on 8 vCPUs (AMD EPYC 9755).", "HSE06 single points in our DFT code, with a search for lower electronic states, 2 runs (96 atoms): 86 to 117 s each on one H100."]}